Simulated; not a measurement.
{"formula": "Mo2Te3Se", "space_group": "P-6m2", "property": "effective masses", "method": {"name": "r²SCAN+rVV10 without spin–orbit coupling or phonons, as the bare bands' conductivity masses, averaged over each edge's carriers at 300 K", "program": "The DFT code and BoltzTraP2 26.3.1", "known_error": "In our tests against HSE06 with spin–orbit coupling, r²SCAN's mean masses were 8% off for the electrons of 12 semiconductors and 13% off for the holes of nine, which were mostly too light."}, "notes": ["A carrier's mass is the harmonic mean over directions.", "The distance to the next band is the least at one k-point, among the states within 0.1 eV of the edge.", "Spin–orbit coupling on its heavy atoms can change the masses markedly.", "Values are capped at 50 mₑ. A heavier mass is only rough, and the interpolation's noise can make it far too light."], "caution": "The crystal's structure or ground state is in some doubt; see the notes after the results.", "structure": {"cell": {"a": 3.479, "c": 27.843}, "sites": [["Mo", "1a", 0, 0, 0], ["Mo", "1b", 0, 0, 0.5], ["Mo", "2h", "1/3", "2/3", 0.2429], ["Te", "2g", 0, 0, 0.1776], ["Te", "2g", 0, 0, 0.3082], ["Te", "2h", "1/3", "2/3", 0.4347], ["Se", "2h", "1/3", "2/3", 0.0576]], "relaxed_in": "r²SCAN+rVV10", "starting_structure": "a calculated one from the Alexandria database"}, "values": {"electron_mass_mₑ": 0.68, "electron_masses_by_direction_mₑ": {"in the ab plane": 0.45, "along c": "over 50"}, "electron_density_of_states_mass_mₑ": 1.2, "effective_density_of_conduction_states_at_300_K_per_cm3": 3.3e+19, "conduction_bottom_at": "K", "distance_to_the_next_conduction_band_eV": 0.89, "hole_mass_mₑ": 1.2, "hole_masses_by_direction_mₑ": {"in the ab plane": 0.83, "along c": 30}, "hole_density_of_states_mass_mₑ": 1.9, "effective_density_of_valence_states_at_300_K_per_cm3": 6.4e+19, "valence_top_at": "K", "distance_to_the_next_valence_band_eV": 0.04}, "ground_state": {"method": "r²SCAN+rVV10", "program": "dft", "energy_above_hull_meV_per_atom": 23, "magnetic_order": "none"}, "notes_on_the_results": {"notes": ["Electrons, whose edge lies at K: 0.45 mₑ in the ab plane and over 100000 along c, with a harmonic mean of 0.68. Their density-of-states mass, with all bands and valleys, is 1.21 mₑ. At the edge's own wavevector, the next band lies 0.96 eV higher. Among the states within 0.1 eV of the edge, that vertical distance falls to about 0.89 eV.", "The remaining notes are on the crystal's structure and ground state.", "The crystal's relaxation began in space group P3m1 with 12 atoms in the primitive cell, and ended within 0.03 Å of the higher symmetry of space group P-6m2.", "In r²SCAN+rVV10, a gap as narrow as this crystal's is often half the real one, or less."]}, "run_times": {"this_property": ["r²SCAN+rVV10 single point with band energies, 5 runs (12 atoms, 162 k-points): from 12 s (bands at 47 k-points) to 50 s (bands at 320 k-points) on 16 vCPUs (AMD EPYC), summing to 2.4 min.", "r²SCAN+rVV10 single point with band energies (12 atoms, 162 k-points, bands at 1 k-point): 15 s on 4 vCPUs (AMD EPYC).", "BoltzTraP2, band interpolation and Boltzmann transport (12 atoms, 5 bands, 133 irreducible k-points): 5 s on 4 vCPUs (AMD EPYC).", "Together these used 39 vCPU-minutes."]}}